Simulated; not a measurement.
{"formula": "NbTeS4", "space_group": "P-1", "property": "dielectric response", "method": {"name": "r²SCAN perturbation theory for the field, and r²SCAN+rVV10 finite displacements for the vibrations, at 0 K", "program": "dft", "known_error": "In our tests against measurements, in r²SCAN, electronic permittivities over 5, in transition metals' compounds, were typically 16% too high (12 crystals), and static ones under 20 in those compounds were 13% off (10, mostly measured at room temperature)."}, "notes": ["In our tests on crystals that have gaps under 1.5 eV and no Pb or Bi, the electronic permittivity was up to 40% off.", "The indices and the reflectance, at normal incidence, hold well below the gap and above the vibrations, and the polarisability is by Clausius and Mossotti's relation. A single permittivity is a mean over directions, and the single index and the reflectance follow from the mean electronic permittivity. The principal indices are listed lowest first, and the birefringence is their spread.", "Tensors have x along a and y in the plane of a and b, and a Born tensor is that of the atom at its site's listed position, with a row for each direction of the field. An element's sites are numbered in the structure's order.", "The listed frequencies are harmonic, at Γ and transverse, with each degenerate set given once. Stability away from Γ wasn't calculated.", "The values leave out spin–orbit coupling."], "caution": "Some of these results are doubtful; see the notes after them.", "values": {"static_permittivity": 14.0, "electronic_permittivity": 11.0, "ionic_permittivity": 2.98, "refractive_index": 3.32, "principal_refractive_indices": [2.604, 3.049, 4.126], "birefringence": 1.523, "reflectance_below_the_gap": 0.289, "electronic_polarisability_Å3_per_formula_unit": 26.4, "static_permittivity_tensor": [[12.6, 3.1, 4.3], [3.1, 11.6, 6.2], [4.3, 6.2, 17.8]], "electronic_permittivity_tensor": [[10.7, 1.63, 2.5], [1.63, 9.01, 3.83], [2.5, 3.83, 13.4]], "born_charges_e": [{"site": "Nb", "mean": 1.3, "tensor": [[3.03, -0.5, 0.42], [-0.15, -0.63, 0.74], [-0.15, -0.86, 1.49]]}, {"site": "Te", "mean": 1.93, "tensor": [[0.33, 1.03, 0.99], [0.54, 2.16, 1.18], [0.36, 1.51, 3.3]]}, {"site": "S1", "mean": -1.87, "tensor": [[-1.26, -0.44, -1.08], [-0.19, -1.17, -1.75], [-0.38, -0.97, -3.19]]}, {"site": "S2", "mean": -0.37, "tensor": [[-0.12, -0.14, -0.06], [0.04, -0.45, -0.2], [0.24, -0.42, -0.55]]}, {"site": "S3", "mean": -0.35, "tensor": [[-0.84, -0.08, -0.29], [-0.05, 0.26, 0.16], [-0.11, -0.02, -0.45]]}, {"site": "S4", "mean": -0.64, "tensor": [[-1.14, 0.12, 0.03], [-0.19, -0.17, -0.12], [0.04, 0.75, -0.59]]}], "infrared_active_frequencies_cm-1": [68, 83, 123, 155, 197, 231, 238, 243, 265, 287, 294, 329, 346, 355, 542], "permittivity_that_each_adds": [0.49, 0.08, 0.56, 0.2, 0.3, 0.84, 0.01, 0.07, 0.08, 0.03, 0.15, 0.15, 0.0, 0.0, 0.01], "other_optical_frequencies_cm-1": [64, 99, 114, 136, 147, 185, 206, 222, 225, 237, 251, 261, 299, 306, 309, 328, 360, 544], "highest_polar_longitudinal_frequency_cm-1": 543}, "structure": {"cell": {"a": 6.283, "b": 6.405, "c": 8.461, "alpha": 103.22, "beta": 116.81, "gamma": 95.66}, "sites": [["Nb", "2i", 0.2224, 0.4994, 0.5], ["Te", "2i", 0.305, 0.8203, 0.956], ["S", "2i", 0.1452, 0.4172, 0.7544], ["S", "2i", 0.1206, 0.8481, 0.6401], ["S", "2i", 0.3284, 0.4001, 0.2348], ["S", "2i", 0.4524, 0.7266, 0.3848]], "relaxed_in": "r²SCAN+rVV10", "starting_structure": "a calculated one from the Alexandria database"}, "ground_state": {"method": "r²SCAN+rVV10", "program": "dft", "energy_above_hull_meV_per_atom": 80, "magnetic_order": "none"}, "notes_on_the_results": {"notes": ["Light that passes straight through the layers has indices of 3.048 and 4.125, which differ by 1.077. The least direct gap is only 0.63 eV in r²SCAN+rVV10, whose gaps are usually too narrow, so the electronic permittivity and the figures that grow with it may be too large. In our tests r²SCAN's ε∞ was 7% above measurement in GaAs, but 29% in Cu₂O, whose band edge has d states.", "For a field straight across the layers the static permittivity is 7.81. Of the 2.98 that the ions add to the mean permittivity, 0.84 comes from the vibration at 231 cm⁻¹ (kinetic energy 93% S), 0.56 from that at 123 cm⁻¹ (47% Te, 41% S and 13% Nb) and 0.49 from that at 68 cm⁻¹ (56% Te, 26% S and 18% Nb). The polar vibrations' mean frequency, weighted by what each adds and taken over inverse squares, is 125 cm⁻¹.", "The lowest optical vibration's kinetic energy is 69% Te and 31% S, and the highest one's 100% S.", "The structure's symmetry forbids piezoelectricity.", "The remaining notes are on the crystal's structure and ground state.", "The crystal's relaxation moved far from the starting structure.", "In r²SCAN+rVV10, a gap as narrow as this crystal's is often half the real one, or less."]}, "run_times": {"this_property": ["r²SCAN+rVV10 finite-difference Γ-point phonons with their ground state (12 atoms, 144 k-points): 6.3 min on 16 vCPUs (Intel Xeon).", "r²SCAN DFPT permittivity and Born charges with their ground state (12 atoms, 144 k-points, 504-point k-mesh for the density and further k-points of its own for the field's response): 7.2 min on 16 vCPUs (Intel Xeon).", "Together these used 3.6 vCPU-hours."]}}